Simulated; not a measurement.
{"series": "Permittivity and gap: perovskite KNbO₃, as a (001) film under biaxial strain", "what_changes": "the strain", "about": "These values are gathered from the members' own records, and the series may have further members that aren't given here. A pair of members is compared in the methods that have both. The methods disagree on it if two put it in opposite orders, each by more than any stated margin, and it's otherwise too close to tell if one is within that margin. Signs are counted likewise. A percentage is null where the mean size is within the margin. Agreement between methods doesn't show that they're right.", "quantities": [{"quantity": "1000 over the static permittivity normal to the film", "methods_and_checks": ["DFT in VASP at 0 K, in small ordered cells, from structures that the learned potential PET-MAD proposed. Each functional has its own relaxations. A ferroelectric cell's permittivity is that of one frozen domain. So a dopant or strain that makes it more polar can lower it here, and yet raise it at room temperature, by bringing the Curie point nearer. No such permittivity has a check against measurements. Of the checks against measurements that bear on such cells, r²SCAN+rVV10 passed 2 and missed 3, as the members' records say."], "members": [{"member": "−3%", "note": "By formal charges, its ions' shifts give a polarisation in µC/cm² of 36.3 in r²SCAN+rVV10, 37 in PBEsol and 34.6 in the LDA. Its own record lists a doubt.", "r²SCAN+rVV10": 85.2, "PBEsol": 83.1, "LDA": 70.4}, {"member": "−2%", "note": "By formal charges, its ions' shifts give a polarisation in µC/cm² of 29.4 in r²SCAN+rVV10, 29.5 in PBEsol and 27.2 in the LDA. Its own record lists a doubt.", "r²SCAN+rVV10": 69.2, "PBEsol": 66.3, "LDA": 53.8}, {"member": "−1%", "note": "By formal charges, its ions' shifts give a polarisation in µC/cm² of 25.8 in r²SCAN+rVV10, 25.4 in PBEsol and 20.9 in the LDA. Its own record lists a doubt.", "r²SCAN+rVV10": 48.2, "PBEsol": 46.2, "LDA": 38.3}, {"member": "0%", "note": "By formal charges, its ions' shifts give a polarisation in µC/cm² of 25.5 in r²SCAN+rVV10, 24.9 in PBEsol and 19.8 in the LDA. Its own record lists a doubt.", "r²SCAN+rVV10": 23.9, "PBEsol": 22.2, "LDA": 12.9}, {"member": "+1%", "note": "By formal charges, its ions' shifts give a polarisation in µC/cm² of 27.5 in r²SCAN+rVV10, 27.1 in PBEsol and 23.6 in the LDA. Its own record lists a doubt.", "r²SCAN+rVV10": 2.2, "PBEsol": 2.6, "LDA": 5.1}, {"member": "+2%", "note": "By formal charges, its ions' shifts give a polarisation in µC/cm² of 31.7 in r²SCAN+rVV10, 31.4 in PBEsol and 28.5 in the LDA. Its own record lists a doubt.", "r²SCAN+rVV10": 9.8, "PBEsol": 9.9, "LDA": 12.8}, {"member": "+3%", "note": "By formal charges, its ions' shifts give a polarisation in µC/cm² of 35.5 in r²SCAN+rVV10, 35.3 in PBEsol and 33 in the LDA. Its own record lists a doubt.", "r²SCAN+rVV10": 17.0, "PBEsol": 16.9, "LDA": 20.0}], "agreement": {"margin": 0.7, "all methods": {"on_each_member's_sign": {"agree": 7, "disagree": 0}, "on_each_pair's_order": {"agree": 19, "disagree": 1, "too_close_to_tell": 1}}, "PBEsol against r²SCAN+rVV10": {"on_each_member's_sign": {"agree": 7, "disagree": 0}, "on_each_pair's_order": {"agree": 21, "disagree": 0}, "mean_difference": -1.19, "mean_absolute_difference_as_percent_of_the_mean_size": 3.6, "mean_absolute_difference_in_changes_between_members_as_percent_of_their_mean_size": 4.1}, "LDA against r²SCAN+rVV10": {"on_each_member's_sign": {"agree": 7, "disagree": 0}, "on_each_pair's_order": {"agree": 19, "disagree": 1, "too_close_to_tell": 1}, "mean_difference": -6.03, "mean_absolute_difference_as_percent_of_the_mean_size": 23.5, "mean_absolute_difference_in_changes_between_members_as_percent_of_their_mean_size": 26.2}}}, {"quantity": "1000 over the mean static permittivity", "methods_and_checks": ["DFT in VASP at 0 K, in small ordered cells, from structures that the learned potential PET-MAD proposed. Each functional has its own relaxations. A ferroelectric cell's permittivity is that of one frozen domain. So a dopant or strain that makes it more polar can lower it here, and yet raise it at room temperature, by bringing the Curie point nearer. No such permittivity has a check against measurements. Of the checks against measurements that bear on such cells, r²SCAN+rVV10 passed 2 and missed 3, as the members' records say."], "members": [{"member": "−3%", "note": "By formal charges, its ions' shifts give a polarisation in µC/cm² of 36.3 in r²SCAN+rVV10, 37 in PBEsol and 34.6 in the LDA. Its own record lists a doubt.", "r²SCAN+rVV10": 14.4, "PBEsol": 14.1, "LDA": 17.5}, {"member": "−2%", "note": "By formal charges, its ions' shifts give a polarisation in µC/cm² of 29.4 in r²SCAN+rVV10, 29.5 in PBEsol and 27.2 in the LDA. Its own record lists a doubt.", "r²SCAN+rVV10": 4.5, "PBEsol": 4.7, "LDA": 10.1}, {"member": "−1%", "note": "By formal charges, its ions' shifts give a polarisation in µC/cm² of 25.8 in r²SCAN+rVV10, 25.4 in PBEsol and 20.9 in the LDA. Its own record lists a doubt.", "r²SCAN+rVV10": 11.3, "PBEsol": 9.8, "LDA": 1.1}, {"member": "0%", "note": "By formal charges, its ions' shifts give a polarisation in µC/cm² of 25.5 in r²SCAN+rVV10, 24.9 in PBEsol and 19.8 in the LDA. Its own record lists a doubt.", "r²SCAN+rVV10": 23.7, "PBEsol": 21.9, "LDA": 12.7}, {"member": "+1%", "note": "By formal charges, its ions' shifts give a polarisation in µC/cm² of 27.5 in r²SCAN+rVV10, 27.1 in PBEsol and 23.6 in the LDA. Its own record lists a doubt.", "r²SCAN+rVV10": 6.0, "PBEsol": 6.9, "LDA": 11.1}, {"member": "+2%", "note": "By formal charges, its ions' shifts give a polarisation in µC/cm² of 31.7 in r²SCAN+rVV10, 31.4 in PBEsol and 28.5 in the LDA. Its own record lists a doubt.", "r²SCAN+rVV10": 21.2, "PBEsol": 21.1, "LDA": 23.0}, {"member": "+3%", "note": "By formal charges, its ions' shifts give a polarisation in µC/cm² of 35.5 in r²SCAN+rVV10, 35.3 in PBEsol and 33 in the LDA. Its own record lists a doubt.", "r²SCAN+rVV10": 32.9, "PBEsol": 32.2, "LDA": 33.1}], "agreement": {"margin": 0.5, "all methods": {"on_each_member's_sign": {"agree": 7, "disagree": 0}, "on_each_pair's_order": {"agree": 17, "disagree": 4}}, "PBEsol against r²SCAN+rVV10": {"on_each_member's_sign": {"agree": 7, "disagree": 0}, "on_each_pair's_order": {"agree": 21, "disagree": 0}, "mean_difference": -0.471, "mean_absolute_difference_as_percent_of_the_mean_size": 4.8, "mean_absolute_difference_in_changes_between_members_as_percent_of_their_mean_size": 9.3}, "LDA against r²SCAN+rVV10": {"on_each_member's_sign": {"agree": 7, "disagree": 0}, "on_each_pair's_order": {"agree": 17, "disagree": 4}, "mean_difference": -0.771, "mean_absolute_difference_as_percent_of_the_mean_size": 32.5, "mean_absolute_difference_in_changes_between_members_as_percent_of_their_mean_size": 63.8}}}, {"quantity": "the permittivity between fields of ±1 MV/cm normal to the film", "methods_and_checks": ["DFT in VASP at 0 K, in small ordered cells, from structures that the learned potential PET-MAD proposed. Each functional has its own relaxations. Of the checks against measurements that bear on such cells, r²SCAN+rVV10 passed none and missed 1, as the members' records say."], "members": [{"member": "−3%", "note": "Its own record lists a doubt.", "r²SCAN+rVV10": 11.7, "PBEsol": 12.0, "LDA": 14.2}, {"member": "−2%", "note": "Its own record lists a doubt.", "r²SCAN+rVV10": 14.4, "PBEsol": 15.1, "LDA": 18.6}, {"member": "−1%", "note": "Its own record lists a doubt.", "r²SCAN+rVV10": 20.8, "PBEsol": 21.7, "LDA": 26.2}, {"member": "0%", "note": "The field switches it in the LDA. Its own record lists a doubt.", "r²SCAN+rVV10": 44.4, "PBEsol": 48.6, "LDA": 266.0}, {"member": "+1%", "note": "Its own record lists a doubt.", "r²SCAN+rVV10": 168.0, "PBEsol": 165.0, "LDA": 140.0}, {"member": "+2%", "note": "Its own record lists a doubt.", "r²SCAN+rVV10": 93.1, "PBEsol": 92.4, "LDA": 74.7}, {"member": "+3%", "note": "Its own record lists a doubt.", "r²SCAN+rVV10": 57.5, "PBEsol": 58.1, "LDA": 49.8}], "agreement": {"margin": 4.2, "all methods": {"on_each_member's_sign": {"agree": 7, "disagree": 0}, "on_each_pair's_order": {"agree": 17, "disagree": 3, "too_close_to_tell": 1}}, "PBEsol against r²SCAN+rVV10": {"on_each_member's_sign": {"agree": 7, "disagree": 0}, "on_each_pair's_order": {"agree": 20, "disagree": 0, "too_close_to_tell": 1}, "mean_difference": 0.429, "mean_absolute_difference_as_percent_of_the_mean_size": 2.5, "mean_absolute_difference_in_changes_between_members_as_percent_of_their_mean_size": 3.8}, "LDA against r²SCAN+rVV10": {"on_each_member's_sign": {"agree": 7, "disagree": 0}, "on_each_pair's_order": {"agree": 17, "disagree": 3, "too_close_to_tell": 1}, "mean_difference": 25.7, "mean_absolute_difference_as_percent_of_the_mean_size": 70.2, "mean_absolute_difference_in_changes_between_members_as_percent_of_their_mean_size": 121.9}}}, {"quantity": "the gap, in eV", "methods_and_checks": ["DFT in VASP at 0 K, in small ordered cells, from structures that the learned potential PET-MAD proposed. Each functional has its own relaxations, but for the hybrids and any G₀W₀, which are on the r²SCAN+rVV10 structures. Of the checks against measurements that bear on such cells, HSE06 passed 1 and missed none, as the members' records say."], "members": [{"member": "−3%", "note": "Its own record lists a doubt.", "r²SCAN+rVV10": 2.1, "PBEsol": 1.65, "LDA": 1.68, "HSE06": 3.06, "dielectric-dependent hybrid": 3.27}, {"member": "−2%", "note": "Its own record lists a doubt.", "r²SCAN+rVV10": 2.05, "PBEsol": 1.61, "LDA": 1.63, "HSE06": 2.99, "dielectric-dependent hybrid": 3.16}, {"member": "−1%", "note": "Its own record lists a doubt.", "r²SCAN+rVV10": 2.25, "PBEsol": 1.79, "LDA": 1.58, "HSE06": 3.19, "dielectric-dependent hybrid": 3.35, "G₀W₀": 3.45}, {"member": "0%", "note": "Its own record lists a doubt.", "r²SCAN+rVV10": 2.61, "PBEsol": 2.15, "LDA": 1.92, "HSE06": 3.57, "dielectric-dependent hybrid": 3.73}, {"member": "+1%", "note": "Its own record lists a doubt.", "r²SCAN+rVV10": 2.45, "PBEsol": 2.0, "LDA": 1.87, "HSE06": 3.4, "dielectric-dependent hybrid": 3.6, "G₀W₀": 3.71}, {"member": "+2%", "note": "Its own record lists a doubt.", "r²SCAN+rVV10": 2.59, "PBEsol": 2.15, "LDA": 2.02, "HSE06": 3.56, "dielectric-dependent hybrid": 3.82, "G₀W₀": 3.91}, {"member": "+3%", "note": "Its own record lists a doubt.", "r²SCAN+rVV10": 2.74, "PBEsol": 2.3, "LDA": 2.16, "HSE06": 3.71, "dielectric-dependent hybrid": 4.03, "G₀W₀": 4.1}], "agreement": {"margin": 0.02, "all methods": {"on_each_member's_sign": {"agree": 7, "disagree": 0}, "on_each_pair's_order": {"agree": 18, "disagree": 2, "too_close_to_tell": 1}}, "PBEsol against r²SCAN+rVV10": {"on_each_member's_sign": {"agree": 7, "disagree": 0}, "on_each_pair's_order": {"agree": 20, "disagree": 0, "too_close_to_tell": 1}, "mean_difference": -0.449, "mean_absolute_difference_as_percent_of_the_mean_size": 18.7, "mean_absolute_difference_in_changes_between_members_as_percent_of_their_mean_size": 3.2}, "LDA against r²SCAN+rVV10": {"on_each_member's_sign": {"agree": 7, "disagree": 0}, "on_each_pair's_order": {"agree": 18, "disagree": 2, "too_close_to_tell": 1}, "mean_difference": -0.561, "mean_absolute_difference_as_percent_of_the_mean_size": 23.4, "mean_absolute_difference_in_changes_between_members_as_percent_of_their_mean_size": 38.5}, "HSE06 against r²SCAN+rVV10": {"on_each_member's_sign": {"agree": 7, "disagree": 0}, "on_each_pair's_order": {"agree": 20, "disagree": 0, "too_close_to_tell": 1}, "mean_difference": 0.956, "mean_absolute_difference_as_percent_of_the_mean_size": 39.8, "mean_absolute_difference_in_changes_between_members_as_percent_of_their_mean_size": 4.7}, "dielectric-dependent hybrid against r²SCAN+rVV10": {"on_each_member's_sign": {"agree": 7, "disagree": 0}, "on_each_pair's_order": {"agree": 20, "disagree": 0, "too_close_to_tell": 1}, "mean_difference": 1.17, "mean_absolute_difference_as_percent_of_the_mean_size": 48.7, "mean_absolute_difference_in_changes_between_members_as_percent_of_their_mean_size": 25.1}, "G₀W₀ against r²SCAN+rVV10": {"on_each_member's_sign": {"agree": 4, "disagree": 0}, "on_each_pair's_order": {"agree": 6, "disagree": 0}, "mean_difference": 1.28, "mean_absolute_difference_as_percent_of_the_mean_size": 51.2, "mean_absolute_difference_in_changes_between_members_as_percent_of_their_mean_size": 33.5}}}]}